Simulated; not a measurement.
{"title": "HF breaking the Ge–Ge back bond of (*Ge)₂GeF₂, with H₂O as the proton's relay, on Ge(100)-(2×1), with one H on each dimer atom (after 1 HF)", "sort": "cleavage of a back bond", "process": "chemical etching, by neutral molecules or atoms in a vacuum, with no ions, light or solvent", "equation": "(*Ge)₂GeF₂ + HF(g) + H₂O(g) → (*Ge)GeF₃ + *GeH + H₂O(g)", "notation": "A star marks an atom that is bound to the rest of the solid, a dot a dangling bond, and (g) one molecule or atom in the gas.", "surface": "Ge(100)-(2×1), with one H on each dimer atom. On the reacting Ge atom, F took the place of H. The surface had already been through (*Ge)₂(*GeH)GeF + HF(g) → (*Ge)₂GeF₂ + *GeH₂. Each earlier step gave the lowest such product that a search found, whatever its barrier.", "molecules": ["HF, hydrogen fluoride", "H₂O, water"], "series": [{"series": "A molecule breaks one of a surface atom's bonds (the etchant: HF; the surface: Ge(100)-(2×1), with one H on each dimer atom; the site: 1; the bond: to *Ge (a back bond); the atom's end groups: F₂; the atom's bonds to the solid: 2; the earlier steps: 1 × HF)", "what_changes": "the proton's relay", "here": "H₂O"}, {"series": "A molecule breaks one of a surface atom's bonds (the etchant: HF; the proton's relay: H₂O; the atom's end groups: F₂; the atom's bonds to the solid: 2; the earlier steps: 1 × HF; the kind of bond: one to the solid)", "what_changes": "the surface and its site, and where an atom has unlike bonds the one that breaks", "here": "Ge(100)-(2×1), with one H on each dimer atom; site 1; (*Ge)₂GeF₂; bond to *Ge (a back bond)"}, {"series": "A molecule breaks one of a surface atom's bonds (the etchant: HF; the proton's relay: H₂O; the surface: Ge(100)-(2×1), with one H on each dimer atom; the site: 1; the atom's end groups at first: F; the kind of bond: one to the solid; the earlier steps' gas: HF)", "what_changes": "the number of earlier steps on that atom, and where an atom has unlike bonds the one that breaks", "here": "1, (*Ge)₂GeF₂, bond to *Ge (a back bond)"}], "method": {"slab": "The slab was cut from the bulk crystal, with 7 atomic layers and an H-capped back. The lowest 2 layers and their H are held. For this record DFT relaxed all but the 32 held atoms of the slab's 82 (Ge₅₆H₂₄F₂), in a periodic cell of 11.31 by 11.31 Å at 90° (1.28 nm²) that is 27.5 Å high. The cell's sides and the held atoms' places were set beforehand, with our DFT code, another plane-wave PAW code.", "dft": "Plane-wave PAW DFT in VASP 6.6.1, with a cutoff of 500 eV, a 2×2 mesh of k-points shifted from Γ by 0.5 and 0.5 of a step, Gaussian smearing of 0.01 eV and a dipole correction. Each gas is one molecule in a box, at the same cutoff. The PAW datasets are VASP's F_GW_new, Ge_GW, Ge_d, H_GW and O_GW_new, whose projectors are applied in real space on slabs. Of an element's two, the one with the d shell as valence is for its atoms in the bonds that the search named, those that leave, those bound to N, O or F before the step, and a gas's. Structures were converged on r²SCAN+rVV10's own forces, to 0.045 eV/Å unless a doubt says otherwise, by our optimiser, in which a learned potential only chooses the next point. Each energy is then a single point from a fresh start, with its total moment held at a whole number. Where a closed shell on a slab had orbitals that polarise easily, or a narrow gap, a start with opposed moments was tried too, and a triplet if that won, if the gap was narrow or, in r²SCAN+rVV10, if one atom had filled and empty levels close together. A molecule with a small gap was tried at other total moments. Other methods began from r²SCAN+rVV10's moments, and on a slab kept an open shell's total. The lowest state is given, and that search can miss a lower one. The values in HSE06-D3(BJ), rev-vdW-DF2 and RPBE are such single points on r²SCAN+rVV10's structures, and not those methods' own minima or saddles. RPBE has no dispersion term, so can put a state that dispersion binds, as it does a large adsorbed molecule, far too high. Short launches in RPBE start each run, seed its spins, and print the charges of r²SCAN+rVV10's orbitals, which they then hold still. Their energies and forces, of which VASP can warn, aren't used. HSE06's exact exchange is on VASP's coarser grid (PRECFOCK = Fast), which by an estimate puts about 1% of such cases off by 0.02 to 0.05 eV, or over 10% of a small value.", "search": "Paths were searched with the potential PET-MAD (PET-MAD-S 1.6, learned from r²SCAN without spin), with D3(BJ) added. From 2 choices of reacting atoms it relaxed 155 poses with the bonds half made, tried to climb from 5 of them to saddles, and drove the bonds from 16 other starts, and found 11 paths, repeats included. 4 of the lowest paths were then tried in DFT. The record gives one that runs downhill from the gas if there is one, and otherwise the lowest, preferring those without side reactions. Each saddle has a negative curvature in DFT, and was followed down on both sides. A lower path, or another reaction altogether, may exist. Any barrier between the gas and the path's start wasn't searched for in DFT. Beside those counts, a second search from 28 new starts, with another learned potential, offered DFT two further paths. The lowest product was also sought by a second search, from new starts.", "clusters": "A value “on a cluster” is the slab's in HSE06-D3(BJ), plus the named method's less HSE06-D3(BJ)'s on H15F3Ge6O, which is cut from each structure around the reacting atoms, with H on its 11 cut bonds. A gas is its own cluster. Those runs are PySCF's, all-electron and scalar-relativistic (X2C), with density fitting and no counterpoise correction. The functionals are in x2c-TZVPPall with added diffuse functions, and the VV10 and rVV10 terms are evaluated on densities that were converged without them. Whatever the cluster leaves out, such as most of a molecule's binding by dispersion, stays the hybrid's. As a test of the cut, the change from r²SCAN+rVV10 to HSE06-D3(BJ) in the barrier differs by 0.00 eV between cluster and slab, or 0% of that value. In six steps of deposition, ωB97M-V's values on a cluster lay a mean 0.07 eV (6%) from its values on the whole slab in our DFT code, mostly binding more, and 0.19 eV (25%) for one adsorption.", "zero_point_terms": "They are harmonic, from the vibrations of 14 atoms at and around the reacting bonds, with all the others held. DFT's are from central differences of 0.03 Å, which soften the turning of an X–H, so that a free H₂'s or HF's reads up to about 200i cm⁻¹. "}, "known_errors": ["Where 17 saddles from the same search were set against experiments, mostly for small molecules on silicon and metals, r²SCAN+rVV10's energy from the gas was off by 0.38 eV on average (70% of their mean size), and too low in 16. Against seven measured activation energies of eliminations from silanes, halodisilanes and germanes in the gas, r²SCAN+rVV10 with zero-point terms was off by 0.18 eV on average (8%), and missed our mark on the changes between like reactions (0.28 eV off, or about 100% of their mean size). On those molecules ωB97M-V (7%) and CCSD(T) (5%) met our marks. The highest step of one atom's removal didn't predict the measured activation energies of eight whole etches of Si and SiO₂, and missed our mark. Three of those, all by halogens or their atoms, had a stage for which no path to a stable product was found, and the other five were off by 0.8 eV on average (about 80%). These checks, and any counts of repeated searches, are from calculations in our DFT code, another code. The quickest 26 of 28 steps that were searched afresh in both codes had the same sort of outcome, though in one a search found only a part of the path. Their r²SCAN+rVV10 barriers and other energies differed by a mean 0.018 eV (under 2%), and by at most 0.05 eV but for two reaction energies (0.13 and 0.28 eV), whose searches probably found different products. The other 2 weren't compared.", "In a random 44 steps with a whole barrier, a harder search from another seed moved that by a mean 0.04 eV (3%), and lowered no highest saddle by over 0.05 eV, but in two it found only a barrier 0.3 or 0.5 eV (5 or 48%) higher. Of eight with a partial or stray path, it lowered one by 1.05 eV (75% of those barriers' mean). Of 11 with no barrier, it gave a saddle in one. ", "Energies are electronic ones, extrapolated to no smearing, with no zero-point, thermal or entropy terms and no spin–orbit coupling. They hold for this slab and coverage, and the slab's size wasn't varied for this case.", "A surface that earlier steps prepared may not be in its lowest form. "], "doubts": ["Some of these results are doubtful; see the notes after them."], "reacting_bonds": {"mechanism_searched": "The reacting Ge atom gains F, and the Ge atom from which it parts gains H. The proton goes by way of H₂O, which takes it and gives up one of its own.", "site_and_mechanism": "by a relay", "bonds_to_form": ["Ge49–F83", "O85–H84", "Ge42–H86"], "bonds_to_break": ["F83–H84", "O85–H86", "Ge49–Ge42"]}, "outcome": "One saddle was found on the path.", "values": [{"quantity": "barrier", "definition": "The energy of the saddle less that of the path's start.", "eV": {"r²SCAN+rVV10": 1.64, "HSE06-D3(BJ)": 1.77, "rev-vdW-DF2": 1.57, "RPBE": 1.7, "ωB97M-V on a cluster": 1.83}, "agreement": "The slab's 3 methods with dispersion span 0.20 eV, or 12% of r²SCAN+rVV10's value.", "zero_point_term_to_add_eV": {"r²SCAN+rVV10": -0.08}}, {"quantity": "saddle's energy from the gas", "definition": "The energy of the saddle less that of the reactants apart. It's negative where the saddle lies below the gas's level.", "eV": {"r²SCAN+rVV10": 0.61, "HSE06-D3(BJ)": 0.91, "rev-vdW-DF2": 0.64, "RPBE": 1.41, "ωB97M-V on a cluster": 0.95}, "agreement": "The slab's 3 methods with dispersion agree on the sign, and span 0.30 eV, or 49% of r²SCAN+rVV10's value. RPBE, without dispersion, has the same sign as r²SCAN+rVV10.", "zero_point_term_to_add_eV": {"r²SCAN+rVV10": 0.1}}, {"quantity": "reverse barrier", "definition": "The energy of the saddle less that of the path's end.", "eV": {"r²SCAN+rVV10": 1.11, "HSE06-D3(BJ)": 1.16, "rev-vdW-DF2": 0.98, "RPBE": 1.14, "ωB97M-V on a cluster": 1.36}, "agreement": "The slab's 3 methods with dispersion span 0.18 eV, or 16% of r²SCAN+rVV10's value.", "zero_point_term_to_add_eV": {"r²SCAN+rVV10": 0.02}}, {"quantity": "adsorption energy", "definition": "The energy of the path's start less that of the reactants apart. It's negative where the gas binds, before it reacts. Only places near the reacting sites were searched.", "eV": {"r²SCAN+rVV10": -1.03, "HSE06-D3(BJ)": -0.87, "rev-vdW-DF2": -0.93, "RPBE": -0.3, "ωB97M-V on a cluster": -0.89}, "agreement": "The slab's 3 methods with dispersion agree on the sign, and span 0.16 eV, or 16% of r²SCAN+rVV10's value. RPBE, without dispersion, has the same sign as r²SCAN+rVV10.", "zero_point_term_to_add_eV": {"r²SCAN+rVV10": 0.17}}, {"quantity": "reaction energy", "definition": "The energy of the products apart less that of the reactants apart. It's negative where the step releases energy. The surface after was relaxed from this path's end, and may not be in its lowest form.", "eV": {"r²SCAN+rVV10": -0.13, "HSE06-D3(BJ)": 0.06, "rev-vdW-DF2": 0.0, "RPBE": 0.29, "ωB97M-V on a cluster": -0.09}, "agreement": "The slab's 3 methods with dispersion disagree on the sign, and span 0.19 eV, or 146% of r²SCAN+rVV10's value. RPBE, without dispersion, has the opposite sign to r²SCAN+rVV10.", "zero_point_term_to_add_eV": {"r²SCAN+rVV10": 0.01}}, {"quantity": "reaction energy before anything leaves", "definition": "The energy of the path's end less that of the reactants apart.", "eV": {"r²SCAN+rVV10": -0.5, "HSE06-D3(BJ)": -0.26, "rev-vdW-DF2": -0.34, "RPBE": 0.27, "ωB97M-V on a cluster": -0.41}, "agreement": "The slab's 3 methods with dispersion agree on the sign, and span 0.24 eV, or 48% of r²SCAN+rVV10's value. RPBE, without dispersion, has the opposite sign to r²SCAN+rVV10.", "zero_point_term_to_add_eV": {"r²SCAN+rVV10": 0.07}}, {"quantity": "desorption energy of what leaves", "definition": "The energy of the products apart less that of the path's end. It includes the surface's relaxation afterwards, and no barrier to it was searched for.", "eV": {"r²SCAN+rVV10": 0.37, "HSE06-D3(BJ)": 0.32, "rev-vdW-DF2": 0.34, "RPBE": 0.02, "ωB97M-V on a cluster": 0.32}, "agreement": "The slab's 3 methods with dispersion agree on the sign, and span 0.05 eV, or 14% of r²SCAN+rVV10's value.", "zero_point_term_to_add_eV": {"r²SCAN+rVV10": -0.06}}], "rate_constants": {"about": "log₁₀ of rates in s⁻¹ over one saddle at one site, by harmonic transition-state theory. Each takes its method's energies, and r²SCAN+rVV10's quantum vibrations of the atoms that the zero-point terms cover, with those under 50 cm⁻¹ raised to that. The spread is that of the methods with dispersion. It isn't the whole error, since tunnelling, other paths, anharmonic motion and the other atoms' entropy are left out. None is given where a barrier is too low for the theory, or from a molecule that the method binds by under 3kT. They haven't been checked against measurements, and aren't rates of growth or etching.", "tables": [{"of": "From the path's start over the saddle. The molecule can desorb instead, so this doesn't rank gases by how readily they react.", "rates": [{"celsius": 25, "log10_per_second": {"r²SCAN+rVV10": -14.8, "HSE06-D3(BJ)": -17.0, "rev-vdW-DF2": -13.6, "RPBE": -15.8, "ωB97M-V on a cluster": -18.0}, "spread_in_decades": 4.4}, {"celsius": 250, "log10_per_second": {"r²SCAN+rVV10": -3.5, "HSE06-D3(BJ)": -4.8, "rev-vdW-DF2": -2.9, "RPBE": null, "ωB97M-V on a cluster": -5.4}, "spread_in_decades": 2.5}, {"celsius": 600, "log10_per_second": {"r²SCAN+rVV10": 2.4, "HSE06-D3(BJ)": 1.6, "rev-vdW-DF2": 2.8, "RPBE": null, "ωB97M-V on a cluster": 1.3}, "spread_in_decades": 1.5}]}, {"of": "Backwards from the path's end over the saddle. The molecule can desorb instead, so this doesn't rank gases by how readily they react.", "rates": [{"celsius": 25, "log10_per_second": {"r²SCAN+rVV10": -7.5, "HSE06-D3(BJ)": -8.4, "rev-vdW-DF2": -5.3, "RPBE": null, "ωB97M-V on a cluster": -11.7}, "spread_in_decades": 6.4}, {"celsius": 250, "log10_per_second": {"r²SCAN+rVV10": 0.4, "HSE06-D3(BJ)": 0.0, "rev-vdW-DF2": 1.7, "RPBE": null, "ωB97M-V on a cluster": -2.0}, "spread_in_decades": 3.7}, {"celsius": 600, "log10_per_second": {"r²SCAN+rVV10": 4.6, "HSE06-D3(BJ)": 4.3, "rev-vdW-DF2": 5.4, "RPBE": null, "ωB97M-V on a cluster": 3.2}, "spread_in_decades": 2.2}]}]}, "notes": ["A separate search over sites and conformers found no product of this equation alone that lies more than 0.05 eV below this path's."], "states": {"about": "All of these are r²SCAN+rVV10's, unless a key names another method. An atom's number is its place in the cell, and a bonded neighbour is any atom within about 1.3 times the sum of the covalent radii, which at a saddle can be a mere contact. Energies count from the surface before the step, with any arriving gas far away. An imaginary wavenumber is from DFT's curvature along a direction that the optimiser's model gave, so its size is roughly a lower limit. Stiff vibrations are the harmonic ones above 1300 cm⁻¹, of the atoms around the reacting bonds alone. A slab's gap and edges are those of the whole thin slab at its k-points, surface states and underside included, so they aren't the material's own. Those points omit Γ, so they can overstate even the slab's gap, and serve only to compare states. Where a molecule has no bound empty level, its LUMO is a state of its box. The dipole is the whole cell's, and is positive where its positive end is on top. Bader's charges are left out where their basins were doubtful, and on a slab with covalent bonds between like atoms, where their signs can mislead. Hirshfeld's are on another scale, and are usually several times smaller. ", "in_order": [{"state": "the surface before the step", "is": "a minimum", "lengths_Å": {"Ge49–Ge42": 2.43}, "stiff_vibrations_per_cm": [2095], "bonded_neighbours_Å": {"Ge42": "Ge49 2.43, Ge50 2.44, Ge37 2.45, Ge34 2.47", "Ge49": "F81 1.75, F80 1.77, Ge42 2.43, Ge41 2.43"}, "hirshfeld_charges_e": {"Ge42": -0.01, "Ge49": 0.33}, "gap_eV": {"r²SCAN+rVV10": 1.47, "HSE06-D3(BJ)": 1.84}, "band_edges_from_the_vacuum_eV": {"r²SCAN+rVV10": {"highest_filled": -5.26, "lowest_empty": -3.79}, "HSE06-D3(BJ)": {"highest_filled": -5.46, "lowest_empty": -3.62}}, "dipole_e_Å": -0.27}, {"state": "the first arriving gas", "is": "a molecule of HF", "lengths_Å": {"F83–H84": 0.92}, "stiff_vibrations_per_cm": [4055], "bonded_neighbours_Å": {"F83": "H84 0.92", "H84": "F83 0.92"}, "hirshfeld_charges_e": {"F83": -0.22, "H84": 0.22}, "homo_lumo_gap_eV": {"r²SCAN+rVV10": 9.72, "HSE06-D3(BJ)": 10.73}}, {"state": "the second arriving gas", "is": "a molecule of H₂O", "lengths_Å": {"O85–H86": 0.96}, "stiff_vibrations_per_cm": [1629, 3778, 3882], "bonded_neighbours_Å": {"O85": "H86 0.96, H87 0.96", "H86": "O85 0.96"}, "hirshfeld_charges_e": {"O85": -0.31, "H86": 0.15}, "homo_lumo_gap_eV": {"r²SCAN+rVV10": 7.19, "HSE06-D3(BJ)": 7.95}}, {"state": "the path's start", "is": "a minimum", "energy_eV": -1.03, "lengths_Å": {"Ge49–F83": 3.55, "O85–H84": 1.51, "Ge42–H86": 4.73, "F83–H84": 0.98, "O85–H86": 0.96, "Ge49–Ge42": 2.44}, "stiff_vibrations_per_cm": [1646, 2092, 2902, 3553, 3811], "bonded_neighbours_Å": {"Ge42": "Ge49 2.44, Ge50 2.44, Ge37 2.45, Ge34 2.48", "Ge49": "F80 1.77, F81 1.79, Ge41 2.43, Ge42 2.44", "F83": "H84 0.98", "H84": "F83 0.98", "O85": "H86 0.96, H87 0.98", "H86": "O85 0.96"}, "hirshfeld_charges_e": {"Ge42": 0.01, "Ge49": 0.33, "F83": -0.21, "H84": 0.12, "O85": -0.21, "H86": 0.18}, "gap_eV": {"r²SCAN+rVV10": 1.46, "HSE06-D3(BJ)": 1.82}, "dipole_e_Å": 0.03}, {"state": "the saddle", "is": "a saddle", "energy_eV": 0.61, "lengths_Å": {"Ge49–F83": 1.76, "O85–H84": 0.97, "Ge42–H86": 1.99, "F83–H84": 2.72, "O85–H86": 1.13, "Ge49–Ge42": 3.43}, "angles_deg": {"H84–F83–Ge49": 105, "Ge42–Ge49–F83": 66, "F83–H84–O85": 90, "H86–O85–H84": 104, "O85–H86–Ge42": 169, "Ge49–Ge42–H86": 57}, "stiff_vibrations_per_cm": [1349, 1521, 1607, 1984, 2855, 3689], "bonded_neighbours_Å": {"Ge42": "Ge37 2.45, Ge50 2.47, Ge34 2.50", "Ge49": "F80 1.75, F83 1.76, F81 1.82, Ge41 2.46", "F83": "Ge49 1.76", "H84": "O85 0.97", "O85": "H84 0.97, H87 1.02, H86 1.13", "H86": "O85 1.13"}, "hirshfeld_charges_e": {"Ge42": -0.08, "Ge49": 0.43, "F83": -0.23, "H84": 0.21, "O85": -0.1, "H86": 0.07}, "gap_eV": {"r²SCAN+rVV10": 1.33, "HSE06-D3(BJ)": 1.68}, "dipole_e_Å": 0.08}, {"state": "the path's end", "is": "a minimum", "energy_eV": -0.5, "lengths_Å": {"Ge49–F83": 1.75, "O85–H84": 0.96, "Ge42–H86": 1.55, "F83–H84": 4.63, "O85–H86": 3.3, "Ge49–Ge42": 3.63}, "stiff_vibrations_per_cm": [1639, 1981, 2105, 3678, 3833], "bonded_neighbours_Å": {"Ge42": "H86 1.55, Ge37 2.43, Ge50 2.43, Ge34 2.47", "Ge49": "F80 1.75, F83 1.75, F81 1.76, Ge41 2.45", "F83": "Ge49 1.75", "H84": "O85 0.96", "O85": "H84 0.96, H87 0.97", "H86": "Ge42 1.55"}, "hirshfeld_charges_e": {"Ge42": 0.06, "Ge49": 0.47, "F83": -0.21, "H84": 0.16, "O85": -0.27, "H86": -0.08}, "gap_eV": {"r²SCAN+rVV10": 1.49, "HSE06-D3(BJ)": 1.86}, "dipole_e_Å": -0.2}, {"state": "the surface after the step", "is": "a minimum", "lengths_Å": {"Ge49–F83": 1.75, "Ge42–H86": 1.55, "Ge49–Ge42": 3.64}, "stiff_vibrations_per_cm": [1999, 2097], "bonded_neighbours_Å": {"Ge42": "H86 1.55, Ge37 2.42, Ge50 2.43, Ge34 2.47", "Ge49": "F81 1.73, F80 1.75, F83 1.75, Ge41 2.44", "F83": "Ge49 1.75", "H86": "Ge42 1.55"}, "hirshfeld_charges_e": {"Ge42": 0.05, "Ge49": 0.47, "F83": -0.21, "H86": -0.08}, "gap_eV": {"r²SCAN+rVV10": 1.48, "HSE06-D3(BJ)": 1.85}, "band_edges_from_the_vacuum_eV": {"r²SCAN+rVV10": {"highest_filled": -5.47, "lowest_empty": -3.99}, "HSE06-D3(BJ)": {"highest_filled": -5.67, "lowest_empty": -3.82}}, "dipole_e_Å": -0.4}, {"state": "the leaving gas", "is": "a molecule of H₂O", "lengths_Å": {"O85–H84": 0.96}, "stiff_vibrations_per_cm": [1637, 3782, 3885], "bonded_neighbours_Å": {"H84": "O85 0.96", "O85": "H84 0.96, H87 0.96"}, "hirshfeld_charges_e": {"H84": 0.15, "O85": -0.31}, "homo_lumo_gap_eV": {"r²SCAN+rVV10": 7.19, "HSE06-D3(BJ)": 7.96}}]}, "structures": {"about": "Positions in Å of the reacting groups and the atoms that hold them, with the vacuum along +z. The minima and saddles are r²SCAN+rVV10's. The slab is periodic in its plane, so two bonded atoms may be printed a cell apart.", "the path's start": "Ge34 5.66 8.54 12.71; Ge37 8.45 5.61 12.52; Ge41 4.22 4.11 13.96; Ge42 7.20 7.10 14.01; Ge49 5.54 5.74 15.19; Ge50 9.07 7.95 15.32; F80 4.30 6.87 15.76; F81 6.06 5.26 16.83; F83 6.19 9.08 16.21; H84 6.07 8.53 17.00; O85 5.98 7.61 18.20; H86 6.80 7.63 18.70; H87 5.90 6.71 17.85", "the saddle": "Ge34 5.71 8.42 12.80; Ge37 8.45 5.65 12.56; Ge41 4.09 4.08 13.90; Ge42 7.05 6.82 14.19; Ge49 4.37 5.50 15.89; Ge50 9.01 7.97 15.17; F80 2.77 5.50 16.59; F81 5.26 4.74 17.28; F83 4.78 7.15 16.35; H84 7.20 6.97 17.57; O85 7.32 6.08 17.19; H86 7.16 6.23 16.09; H87 6.51 5.51 17.43", "the path's end": "Ge34 5.65 8.48 12.73; Ge37 8.52 5.63 12.48; Ge41 4.13 4.09 13.97; Ge42 7.23 7.04 13.97; Ge49 4.54 5.55 15.90; Ge50 9.04 7.96 15.31; F80 2.99 5.52 16.71; F81 5.60 5.14 17.23; F83 4.73 7.29 15.85; H84 8.54 6.28 18.28; O85 8.37 5.73 17.51; H86 6.50 5.95 14.80; H87 7.42 5.56 17.52"}, "notes_on_the_results": {"doubts": ["Another proposed path, which might be lower, came to nothing in DFT. It reacted in another way first."]}, "run_times": ["search for the lowest product with the learned potential PET-MAD and D3(BJ), 3 runs (82 to 87 atoms): 185 to 343 s each on 16 vCPUs (AMD EPYC).", "relaxations with the learned potential PET-MAD and D3(BJ) (82 atoms): 164 s on 8 vCPUs (AMD EPYC).", "search for the step's paths with the learned potential PET-MAD and D3(BJ) (87 atoms): 3,215 s on 16 vCPUs (AMD EPYC).", "starts for a second search with the learned potential PET-MAD and D3(BJ) (87 atoms): 219 s on 8 vCPUs (AMD EPYC).", "searches for saddles and their ends with a learned potential, and not DFT (87 atoms): 116 s on one shared H100.", "single points on a second search's paths with the learned potential PET-MAD and D3(BJ) (87 atoms): 125 s on 4 vCPUs (AMD EPYC).", "first guesses at the step's saddles with the learned potential PET-MAD and D3(BJ) (84 atoms): 210 s on 16 vCPUs (AMD EPYC).", "relaxations with a learned potential, and not DFT (84 atoms): 11 s on one shared H100.", "checks of the proposed structures with the learned potential PET-MAD and D3(BJ) (84 atoms): 25 s on 8 vCPUs (AMD EPYC).", "single points of a molecule or a capped cluster in HSE06-D3(BJ), ωB97M-V, r²SCAN+rVV10, in a triple-zeta basis, in PySCF, 5 runs (20 to 25 atoms): 164 to 256 s each on 16 vCPUs (AMD EPYC, Intel Xeon).", "single points of a molecule or a capped cluster in HSE06-D3(BJ), ωB97M-V, r²SCAN+rVV10, in a triple-zeta basis, in PySCF, 3 runs (2 to 3 atoms): 10 to 12 s each on 8 vCPUs (AMD EPYC, Intel Xeon)."]}